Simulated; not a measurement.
{"formula": "V4C2AsS", "space_group": "P-6m2", "property": "relaxed structure and formation energy", "method": {"name": "r²SCAN", "program": "dft", "known_error": "On compounds other than oxides and halides in our tests, it missed measured formation enthalpies by 0.06 eV per atom and volumes by 1.6% on average. Its competing phases and elements may have used any of our builds. Put on one zero, their energies agreed within 0.13 meV per atom in nine of ten, but about one magnetic run in fifty ended in another state."}, "notes": ["A learned potential took the relaxation's first steps, and DFT finished it. No distortion of lower symmetry was looked for, except any that an order of spins or orbitals brings, so the crystal may be unstable against one.", "The hull is built from a list of measured and predicted phases of these elements, in the same method. Most of those were relaxed by a learned potential and then loosely by DFT, which in a few left the potential's cell as it was.", "In our tests the cohesive energies of 22 transition metals missed by 0.4 eV per atom on average, and a compound carries its elements' errors in proportion.", "The states at the Fermi level are averaged over about 0.1 eV.", "A label such as V1 counts that element's sites, in the structure's order.", "Our list of phases has no other structure of this formula, so none was compared."], "structure": {"cell": {"a": 3.112, "c": 10.948}, "sites": [["V", "2g", 0, 0, 0.3502], ["V", "2h", "1/3", "2/3", 0.1649], ["C", "2i", "2/3", "1/3", 0.2562], ["As", "1a", 0, 0, 0], ["S", "1d", "1/3", "2/3", 0.5]], "relaxed_in": "r²SCAN", "before_relaxation": {"source": "a calculated one from the Open Quantum Materials Database", "space_group": "P-6m2", "cell": {"a": 3.09, "c": 11.147}, "sites": [["V", "2g", 0, 0, 0.3516], ["V", "2h", "1/3", "2/3", 0.166], ["C", "2i", "2/3", "1/3", 0.2571], ["As", "1a", 0, 0, 0], ["S", "1d", "1/3", "2/3", 0.5]]}}, "values": {"formation_energy_eV_per_atom": -0.734, "energy_above_hull_meV_per_atom": 64, "cohesive_energy_eV_per_atom": 5.7, "band_gap_eV": 0.0, "states_at_fermi_level_per_eV_per_atom": 0.57, "unenhanced_sommerfeld_coefficient_mJ_per_K2_per_mol_of_atoms": 1.33, "density_g_per_cm3": 6.05, "volume_Å3_per_atom": 11.48, "magnetic_order": "none", "dimensions_of_bonding": 3, "is_polar": false, "nearest_neighbours_Å": {"V–C": 2.06, "V–S": 2.43, "V–As": 2.55}, "neighbours": {"V1": "3 C at 2.07 Å, 3 S at 2.43 Å and 10 V (3 at 2.71, 6 at 3.11 and 1 at 3.28 Å) [VC₃S₃ octahedron, angles 80 to 97°]", "V2": "3 C at 2.06 Å, 3 As at 2.55 Å and 9 V (3 at 2.71 and 6 at 3.11 Å) [VC₃As₃ octahedron, angles 75 to 98°]", "C": "6 V (3 at 2.06 and 3 at 2.07 Å)", "As": "6 V at 2.55 Å", "S": "6 V at 2.43 Å"}, "lowest_mixture_of_other_formulas": [{"formula": "V6C5", "space_group": "P3_112", "share_of_atoms": 0.458, "formation_energy_eV_per_atom": -0.662, "structure_is_from": "the Materials Project"}, {"formula": "VAs", "space_group": "Cmcm", "share_of_atoms": 0.25, "formation_energy_eV_per_atom": -0.658, "structure_is_from": "the Materials Project"}, {"formula": "VS", "space_group": "P6_3/mmc", "share_of_atoms": 0.25, "formation_energy_eV_per_atom": -1.319, "structure_is_from": "the Materials Project"}, {"formula": "C", "share_of_atoms": 0.042}], "energy_above_that_mixture_meV_per_atom": 64}, "notes_on_the_results": {"notes": ["Through its 3 C and 3 S, V1 shares a face with 1 V, edges with 9 V, and corners with 9 V (V–C/S–V 137 to 179°). Through its 3 C and 3 As, V2 shares a face with 1 V, edges with 9 V, and corners with 9 V (V–C/As–V 139 to 179°).", "The formation energy is relative to bcc V, graphite, black As (not its usual form) and orthorhombic S₈.", "No lower state came from starting with parallel or opposed spins. The first, coarse run had moments, which died in the relaxation."]}, "run_times": {"relaxation_and_ground_state": ["The learned potential PET-OMat, first guess at the structure, which DFT may not use (8 atoms): 10 s on 4 vCPUs (AMD EPYC).", "r²SCAN single point, 12 runs: from 8 s (8 atoms, 676 k-points, light settings) to 43 s (16 atoms, 338 k-points, spin-polarised, light settings) on 4 vCPUs (AMD EPYC), summing to 3.8 min.", "r²SCAN single point, 4 runs (16 atoms, 392 k-points, spin-polarised, light settings): 17 to 31 s each on 16 vCPUs (AMD EPYC), summing to 94 s.", "r²SCAN relaxation, 3 runs (8 atoms): from 10 s (1,280 k-points, 5 steps) to 24 s (576 k-points, spin-polarised, 7 steps) on 16 vCPUs, summing to 49 s.", "r²SCAN single point with band energies (8 atoms, 676 k-points, bands at 204 k-points): 21 s on 4 vCPUs (AMD EPYC).", "Together these used 56 vCPU-minutes."]}}